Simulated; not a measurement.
{"formula": "Pt2Cu5Ga", "space_group": "Pbam", "property": "relaxed structure and formation energy", "method": {"name": "r²SCAN", "program": "our DFT code", "known_error": "On alloys and other crystals with few anions or none in our tests, it missed measured formation enthalpies by 0.05 eV per atom and volumes by 1.5% on average. Its competing phases and elements may have used any of our builds. Put on one zero, their energies agreed within 0.13 meV per atom in nine of ten, but about one magnetic run in fifty ended in another state."}, "notes": ["A learned potential took the relaxation's first steps, and DFT finished it. No distortion of lower symmetry was looked for, except any that an order of spins or orbitals brings, so the crystal may be unstable against one.", "The values with spin–orbit coupling rest on a further run, with no atom moved. All the others leave it out. In our tests on six compounds, our DFT code and VASP differed by 0.01 eV per atom on average in the coupling's effect on the formation energy.", "The hull is built from a list of measured and predicted phases of these elements, in the same method. Most of those were relaxed by a learned potential and then loosely by DFT, which in a few left the potential's cell as it was.", "In our tests the cohesive energies of 22 transition metals missed by 0.4 eV per atom on average, and a compound carries its elements' errors in proportion.", "The states at the Fermi level are averaged over about 0.1 eV.", "A label such as Cu1 counts that element's sites, in the structure's order.", "The formation energy is relative to fcc Pt, fcc Cu and α-Ga.", "Our list of phases has no other structure of this formula, so none was compared."], "values": {"formation_energy_eV_per_atom": -0.285, "energy_above_hull_meV_per_atom": 0, "cohesive_energy_eV_per_atom": 4.49, "band_gap_eV": 0.0, "states_at_fermi_level_per_eV_per_atom": 0.21, "unenhanced_sommerfeld_coefficient_mJ_per_K2_per_mol_of_atoms": 0.51, "density_g_per_cm3": 12.63, "volume_Å3_per_atom": 12.78, "magnetic_order": "none", "formation_energy_with_spin_orbit_eV_per_atom": -0.273, "band_gap_with_spin_orbit_eV": 0.0, "states_at_fermi_level_with_spin_orbit_per_eV_per_atom": 0.22, "dimensions_of_bonding": 3, "is_polar": false, "nearest_neighbours_Å": {"Pt–Ga": 2.55, "Cu–Cu": 2.58}, "neighbours": {"Pt": "2 Ga at 2.55 Å and 10 Cu at 2.61 to 2.66 Å [cuboctahedron]", "Cu1": "6 Cu (4 at 2.60 and 2 at 2.61 Å), 2 Ga at 2.63 Å and 4 Pt at 2.65 Å [cuboctahedron]", "Cu2": "6 Cu (2 at 2.58, 2 at 2.60 and 2 at 2.61 Å), 4 Pt (2 at 2.61 and 2 at 2.65 Å) and 2 Ga at 2.71 Å [cuboctahedron]", "Cu3": "7 Cu (2 at 2.58, 3 at 2.61 and 2 at 2.63 Å), 4 Pt (2 at 2.63 and 2 at 2.66 Å) and 1 Ga at 2.65 Å [cuboctahedron]", "Ga": "4 Pt at 2.55 Å and 8 Cu (2 at 2.63, 2 at 2.65 and 4 at 2.71 Å) [cuboctahedron]"}, "shortest_distances_of_other_pairs_Å": {"Pt–Pt": 3.53, "Ga–Ga": 3.7}, "lowest_mixture_of_other_formulas": [{"formula": "PtCu7", "space_group": "Fm-3m", "share_of_atoms": 0.667, "formation_energy_eV_per_atom": -0.088, "structure_is_from": "Alexandria"}, {"formula": "PtGa", "space_group": "P6_3/mmc", "share_of_atoms": 0.167, "formation_energy_eV_per_atom": -0.708, "structure_is_from": "Alexandria"}, {"formula": "Pt2CuGa", "space_group": "I4/mmm", "share_of_atoms": 0.167, "formation_energy_eV_per_atom": -0.521, "structure_is_from": "OQMD"}], "energy_above_that_mixture_meV_per_atom": -22}, "structure": {"cell": {"a": 5.262, "b": 10.514, "c": 3.696}, "sites": [["Pt", "4g", 0.2324, 0.3792, 0], ["Cu", "2b", 0, 0, 0.5], ["Cu", "4g", 0.2289, 0.1309, 0], ["Cu", "4h", 0.0188, 0.7518, 0.5], ["Ga", "2d", 0, 0.5, 0.5]], "relaxed_in": "r²SCAN", "before_relaxation": {"source": "a calculated one from the Alexandria database", "space_group": "Pbam", "cell": {"a": 5.324, "b": 10.631, "c": 3.744}, "sites": [["Pt", "4g", 0.2319, 0.3796, 0], ["Cu", "2b", 0, 0, 0.5], ["Cu", "4g", 0.2279, 0.131, 0], ["Cu", "4h", 0.0203, 0.7516, 0.5], ["Ga", "2d", 0, 0.5, 0.5]]}}, "notes_on_the_results": {"notes": ["The relaxed crystal is itself among the listed phases, one from Alexandria.", "No lower state came from starting with parallel spins.", "Its electrons could fill whole bands, but these overlap the next by at least 1.71 eV."]}, "run_times": {"relaxation_and_ground_state": ["The learned potential PET-MAD, first guess at the structure, which DFT may not use (16 atoms): 11 s on 4 vCPUs (Intel Xeon).", "Our DFT code, r²SCAN single point, 2 runs (16 atoms): 20 s (48 k-points, spin-polarised) and 21 s (180 k-points, light settings) on 4 vCPUs (Intel Xeon).", "Our DFT code, r²SCAN single point, 3 runs (16 atoms): from 8 s (180 k-points, spin-polarised, light settings) to 20 s (420 k-points) on 16 vCPUs, summing to 38 s.", "Our DFT code, r²SCAN relaxation (16 atoms, 180 k-points, 5 steps): 11 s on 16 vCPUs (AMD EPYC).", "Our DFT code, r²SCAN single point with band energies (16 atoms, 216 k-points, bands at 203 k-points): 37 s on 16 vCPUs (Intel Xeon).", "Our DFT code, r²SCAN single point with density of states (16 atoms, 96 k-points, 768-point k-mesh for the density of states): 14 s on 16 vCPUs (AMD EPYC).", "Our DFT code, r²SCAN+SOC single point with density of states (16 atoms, 96 k-points, 768-point k-mesh for the density of states): 59 s on 16 vCPUs (AMD EPYC).", "Together these used 46 vCPU-minutes."]}}